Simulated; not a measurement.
{"formula": "ZnZr2F11", "space_group": "C2/c", "property": "phonon spectrum", "method": {"name": "harmonic phonons by finite displacements in r²SCAN", "program": "Our DFT code for the forces and phonopy 4.13 for the interpolation, with our own scripts for the force constants and sums", "known_error": "In our tests of r²SCAN, 11 of 136 crystals with a measured structure had an imaginary mode, and in 7 crystals whose lowest mode was at 20i to 73i cm⁻¹, VASP's lay within 9 cm⁻¹ of it."}, "notes": ["The force constants are from frozen waves at 6 distinct wavevectors, on a superlattice that is at least 15 Å across.", "The LO–TO splitting is from Born charges and ε∞ found by perturbation theory in our DFT code with PBEsol, on the crystal as relaxed in PBEsol, so the longitudinal modes and the highest frequency are less sure than the rest.", "The optical frequencies at Γ are without the shift of the longitudinal modes.", "The zone's boundary is listed only where a wave doubles the cell.", "The dispersion's lines are in the reciprocal axes of the conventional cell, and run from Γ up to the wave that doubles the primitive cell. A point with * is interpolated, which is least sure for the lowest branches, and can make a real mode imaginary. At ζ = 0 the longitudinal modes have their shift for that direction. A mode with * that lies below the lowest calculated one may be the interpolation's own error.", "A negative frequency is an imaginary one.", "Wavevectors q are in the reciprocal axes of the conventional cell.", "The remaining notes are on the crystal's structure and ground state.", "Where the moments lie on non-metals, the gap in r²SCAN can be far narrower than a hybrid functional's.", "r²SCAN can choose the wrong magnetic order, or give one to a crystal that really has none."], "caution": "Some of these results are doubtful; see the notes after them.", "structure": {"cell": {"a": 12.996, "b": 8.097, "c": 9.438, "beta": 130.07}, "sites": [["Zn", "4e", 0, 0.1254, 0.25], ["Zr", "8f", 0.2421, 0.3551, 0.2123], ["F", "4c", 0.25, 0.25, 0], ["F", "8f", 0.0812, 0.0596, 0.7024], ["F", "8f", 0.0801, 0.2868, 0.1834], ["F", "8f", 0.1041, 0.4208, 0.9441], ["F", "8f", 0.1694, 0.1215, 0.5165], ["F", "8f", 0.2063, 0.3907, 0.7223]], "relaxed_in": "r²SCAN", "starting_structure": "a calculated one from the Alexandria database"}, "values": {"has_imaginary_modes": true, "most_imaginary_frequency_cm-1": -28, "most_imaginary_at": "Γ", "highest_frequency_cm-1": 637, "optical_frequencies_at_gamma_cm-1": [-28, 17, 53, 55, 55, 80, 85, 86, 86, 87, 96, 96, 109, 113, 116, 119, 126, 135, 138, 140, 144, 147, 152, 154, 155, 164, 166, 168, 176, 180, 182, 185, 197, 198, 208, 211, 214, 225, 233, 233, 234, 247, 247, 252, 254, 268, 270, 274, 281, 282, 288, 291, 298, 300, 301, 309, 318, 325, 329, 346, 355, 425, 434, 439, 456, 457, 466, 473, 491, 493, 494, 497, 507, 512, 515, 515, 554, 593, 608, 613, 613], "highest_longitudinal_frequency_at_gamma_cm-1": 628, "frequencies_at_zone_boundary_cm-1": {"q = (1/2, 1/2, 1/2)": [-7, 40, 42, 54, 57, 63, 72, 80, 81, 83, 87, 89, 95, 99, 108, 111, 115, 117, 123, 123, 133, 136, 143, 146, 147, 152, 159, 161, 171, 172, 173, 180, 188, 189, 202, 205, 210, 222, 227, 229, 232, 234, 241, 242, 246, 250, 251, 260, 264, 266, 272, 275, 280, 280, 285, 289, 295, 298, 300, 314, 314, 315, 350, 354, 434, 443, 447, 453, 461, 467, 477, 480, 484, 499, 500, 507, 511, 526, 588, 594, 597, 602, 616, 621], "q = (1, 0, 0)": [10, 47, 52, 59, 63, 71, 72, 74, 82, 83, 88, 91, 93, 96, 102, 108, 110, 117, 120, 131, 134, 136, 140, 142, 149, 152, 153, 156, 166, 174, 179, 183, 185, 187, 187, 194, 214, 218, 219, 226, 227, 230, 235, 235, 248, 248, 260, 261, 262, 268, 272, 281, 282, 285, 288, 291, 293, 295, 313, 318, 320, 328, 348, 356, 422, 436, 438, 440, 455, 456, 472, 473, 486, 490, 491, 509, 513, 523, 581, 581, 595, 612, 625, 637], "q = (1/2, 1/2, 0)": [18, 34, 39, 55, 56, 68, 74, 77, 81, 91, 91, 95, 98, 100, 110, 112, 114, 117, 123, 125, 132, 134, 142, 143, 146, 149, 150, 162, 166, 167, 179, 182, 190, 193, 199, 201, 211, 215, 225, 230, 234, 235, 241, 242, 244, 245, 249, 260, 267, 267, 270, 270, 278, 282, 286, 287, 292, 299, 308, 309, 312, 318, 352, 352, 434, 440, 449, 453, 464, 467, 475, 475, 491, 495, 501, 504, 521, 524, 580, 593, 601, 602, 616, 620], "q = (0, 0, 1/2)": [27, 27, 46, 46, 53, 53, 62, 62, 72, 72, 83, 83, 94, 94, 101, 101, 110, 110, 124, 124, 134, 134, 140, 140, 149, 149, 162, 162, 168, 168, 175, 175, 184, 184, 193, 193, 199, 199, 207, 207, 236, 236, 238, 238, 251, 251, 263, 263, 271, 271, 278, 278, 290, 290, 294, 294, 305, 305, 316, 316, 323, 323, 353, 353, 431, 431, 449, 449, 462, 462, 486, 486, 495, 495, 501, 501, 509, 509, 583, 583, 596, 596, 619, 619], "q = (1, 0, 1/2)": [39, 39, 50, 50, 59, 59, 67, 67, 89, 89, 90, 90, 99, 99, 114, 114, 118, 118, 127, 127, 136, 136, 145, 145, 146, 146, 160, 160, 172, 172, 178, 178, 187, 187, 194, 194, 211, 211, 224, 224, 228, 228, 242, 242, 244, 244, 259, 259, 265, 265, 274, 274, 276, 276, 289, 289, 299, 299, 308, 308, 330, 330, 351, 351, 431, 431, 446, 446, 456, 456, 468, 468, 489, 489, 500, 500, 520, 520, 581, 581, 612, 612, 623, 623]}, "dispersion_cm-1": {"(ζ, 0, 0)": {"ζ = 0": [-27, 0, 0, 0, 17, 53, 55, 55, 80, 85, 86, 86, 87, 96, 96, 109, 113, 119, 119, 126, 135, 138, 141, 144, 147, 152, 154, 164, 166, 168, 168, 176, 180, 182, 185, 197, 198, 211, 212, 214, 225, 233, 234, 237, 247, 252, 254, 258, 268, 270, 274, 281, 282, 288, 291, 298, 300, 303, 309, 317, 329, 332, 346, 355, 425, 434, 439, 456, 458, 466, 475, 491, 494, 497, 507, 511, 512, 515, 554, 592, 593, 608, 613, 613], "ζ = 1/2*": [16, 34, 36, 46, 58, 62, 64, 71, 73, 79, 85, 92, 92, 99, 103, 104, 112, 119, 124, 125, 129, 132, 139, 145, 146, 150, 158, 158, 167, 172, 173, 181, 182, 190, 193, 196, 200, 203, 212, 220, 229, 232, 240, 240, 247, 249, 255, 261, 266, 270, 273, 278, 282, 283, 292, 295, 296, 304, 305, 313, 326, 331, 347, 356, 423, 437, 438, 449, 458, 463, 471, 476, 491, 492, 501, 504, 518, 522, 571, 586, 593, 609, 621, 624], "ζ = 1": [10, 47, 52, 59, 63, 71, 72, 74, 82, 83, 88, 91, 93, 96, 102, 108, 110, 117, 120, 131, 134, 136, 140, 142, 149, 152, 153, 156, 166, 174, 179, 183, 185, 187, 187, 194, 214, 218, 219, 226, 227, 230, 235, 235, 248, 248, 260, 261, 262, 268, 272, 281, 282, 285, 288, 291, 293, 295, 313, 318, 320, 328, 348, 356, 422, 436, 438, 440, 455, 456, 472, 473, 486, 490, 491, 509, 513, 523, 581, 581, 595, 612, 625, 637]}, "(0, ζ, 0)": {"ζ = 0": [-28, 0, 0, 0, 37, 53, 55, 63, 80, 86, 86, 86, 87, 96, 96, 110, 114, 116, 119, 126, 137, 138, 140, 144, 147, 154, 155, 157, 164, 168, 176, 178, 180, 182, 194, 198, 208, 211, 214, 214, 233, 233, 234, 240, 247, 252, 253, 254, 268, 270, 275, 281, 282, 290, 291, 298, 301, 309, 317, 317, 325, 329, 346, 357, 425, 434, 456, 457, 466, 473, 480, 491, 493, 495, 497, 512, 515, 515, 554, 580, 602, 608, 613, 613], "ζ = 1/4*": [-30, 15, 28, 39, 52, 59, 60, 69, 78, 84, 88, 93, 95, 100, 106, 109, 109, 115, 119, 128, 136, 138, 140, 144, 146, 152, 153, 156, 164, 172, 177, 178, 184, 191, 197, 201, 204, 210, 216, 218, 230, 235, 237, 242, 246, 250, 252, 256, 267, 274, 274, 278, 283, 288, 290, 293, 298, 303, 311, 317, 318, 322, 348, 356, 430, 438, 453, 460, 466, 472, 478, 482, 487, 494, 506, 509, 517, 517, 562, 588, 602, 607, 610, 618], "ζ = 1/2*": [-25, 32, 46, 51, 62, 64, 74, 78, 79, 90, 92, 98, 99, 103, 105, 106, 112, 119, 128, 130, 131, 134, 138, 148, 148, 151, 155, 161, 163, 167, 169, 180, 188, 193, 203, 205, 212, 213, 221, 227, 231, 234, 240, 241, 249, 250, 255, 258, 266, 267, 270, 272, 281, 284, 285, 289, 298, 298, 303, 306, 314, 316, 350, 353, 431, 446, 446, 457, 464, 468, 475, 481, 485, 488, 501, 504, 517, 523, 585, 599, 599, 604, 604, 627], "ζ = 1": [10, 47, 52, 59, 63, 71, 72, 74, 82, 83, 88, 91, 93, 96, 102, 108, 110, 117, 120, 131, 134, 136, 140, 142, 149, 152, 153, 156, 166, 174, 179, 183, 185, 187, 187, 194, 214, 218, 219, 226, 227, 230, 235, 235, 248, 248, 260, 261, 262, 268, 272, 281, 282, 285, 288, 291, 293, 295, 313, 318, 320, 328, 348, 356, 422, 436, 438, 440, 455, 456, 472, 473, 486, 490, 491, 509, 513, 523, 581, 581, 595, 612, 625, 637]}, "(0, 0, ζ)": {"ζ = 0": [0, 0, 0, 17, 53, 53, 55, 55, 80, 85, 86, 86, 87, 96, 108, 109, 113, 118, 119, 126, 135, 138, 144, 147, 149, 152, 154, 164, 166, 166, 173, 180, 182, 185, 190, 197, 198, 211, 214, 225, 228, 233, 234, 236, 247, 252, 254, 255, 268, 270, 274, 281, 285, 288, 291, 298, 300, 308, 309, 317, 326, 329, 349, 355, 425, 434, 439, 456, 458, 466, 489, 491, 494, 495, 497, 507, 512, 515, 554, 590, 593, 613, 613, 626], "ζ = 1/4*": [13, 23, 24, 43, 47, 51, 56, 67, 72, 73, 81, 83, 92, 94, 104, 110, 111, 118, 120, 132, 132, 136, 137, 147, 150, 150, 161, 163, 164, 167, 177, 180, 180, 183, 191, 192, 199, 205, 206, 219, 233, 234, 237, 240, 247, 252, 257, 258, 268, 275, 276, 277, 287, 289, 294, 297, 299, 311, 311, 316, 325, 326, 350, 356, 427, 436, 438, 455, 459, 465, 486, 491, 492, 498, 499, 505, 509, 511, 568, 589, 591, 608, 616, 623], "ζ = 1/2": [27, 27, 46, 46, 53, 53, 62, 62, 72, 72, 83, 83, 94, 94, 101, 101, 110, 110, 124, 124, 134, 134, 140, 140, 149, 149, 162, 162, 168, 168, 175, 175, 184, 184, 193, 193, 199, 199, 207, 207, 236, 236, 238, 238, 251, 251, 263, 263, 271, 271, 278, 278, 290, 290, 294, 294, 305, 305, 316, 316, 323, 323, 353, 353, 431, 431, 449, 449, 462, 462, 486, 486, 495, 495, 501, 501, 509, 509, 583, 583, 596, 596, 619, 619]}}, "density_of_states": {"bin_width_cm-1": 40, "percent_of_modes": [2, 8, 11, 11, 10, 9, 11, 10, 4, 0, 2, 7, 7, 1, 3, 4], "percent_imaginary": 0.2}, "mean_frequency_cm-1": null, "zero_point_energy_meV_per_atom": null, "vibrational_entropy_J_per_K_mol_atoms": null, "isochoric_heat_capacity_J_per_K_mol_atoms": null}, "ground_state": {"method": "r²SCAN", "program": "our DFT code", "energy_above_hull_meV_per_atom": 80, "magnetic_order": "ferromagnetic", "kind_of_order_is_decided_in_this_method": false}, "notes_on_the_results": {"notes": ["There are imaginary modes at 2 of the 6 wavevectors that were calculated. The lowest calculated mode is 28i cm⁻¹ at Γ. It has 92% of its kinetic energy on F. F moves furthest. So the crystal would distort at 0 K, unless zero-point motion prevents it. Heat can make such a structure stable, which harmonic phonons can't show.", "The sums over the modes don't count as values, since they need every mode to be real. With every imaginary mode, which is 0.3% of all, taken as a real one of the same size, the sums over the zone give a mean frequency of 264 cm⁻¹, a zero-point energy of 49.1 meV per atom, and at 298 K an entropy of 26.7 and a heat capacity of 21.2 J/(K·mol of atoms). The lowest gap in the spectrum runs from 332 to 346 cm⁻¹.", "The forces are those of its calculated ferromagnetic order at 0 K.", "The remaining notes are on the crystal's structure and ground state.", "The magnetic order is undecided, since the lowest states are too close to rank with confidence."]}, "run_times": {"this_property": ["Our DFT code, r²SCAN single point, 199 runs (spin-polarised): from 41 s (28 atoms, 192 k-points) to 10 min (56 atoms, 96 k-points) on 16 vCPUs, summing to 11 h.", "Our DFT code, PBEsol single point (28 atoms, 3×3×3 k-mesh, spin-polarised): 15 s on 4 vCPUs (AMD EPYC).", "Our DFT code, PBEsol single point, 2 runs (28 atoms, spin-polarised): 26 s (100 k-points) and 27 s (128 k-points) on 16 vCPUs (Intel Xeon).", "Our DFT code, PBEsol relaxation (28 atoms, 45 k-points, spin-polarised, 8 steps): 45 s on 16 vCPUs (Intel Xeon).", "Our DFT code, PBEsol single point with band energies, 3 runs (28 atoms, 100 k-points, spin-polarised): from 21 s (bands at 45 k-points) to 50 s (bands at 87 k-points) on 16 vCPUs (Intel Xeon), summing to 1.8 min.", "Our DFT code, PBEsol DFPT permittivity and Born charges with their ground state (28 atoms, 100 k-points, further k-points of its own for the field's response, spin-polarised): 2.0 min on 16 vCPUs (Intel Xeon).", "phonopy, phonon spectrum and thermal properties from given force constants (28 atoms): 15 s on 4 vCPUs (AMD EPYC).", "phonopy, phonon density of states from given force constants (28 atoms): 6 s on 4 vCPUs (AMD EPYC).", "phonopy, phonon dispersion from given force constants (28 atoms): 2 s on 4 vCPUs (AMD EPYC).", "Together these used 174 vCPU-hours."]}}